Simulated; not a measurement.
{"formula": "NaMo2(PO4)3", "space_group": "C2", "property": "band gap and magnetic moments under pressure", "method": {"name": "r²SCAN+U (U = 2.7 eV on Mo), from cells of slightly less and more volume with the shape and atoms relaxed, at 0 K", "program": "dft", "known_error": "In our tests of r²SCAN on nine mostly stiff crystals without moments, the gap's dE/d ln V was on average 1.0 eV from the measured one and its dE/dP 7 meV per GPa, though a soft crystal's error per GPa can be many times that, and those tests say nothing of a magnet's slopes."}, "notes": ["The remaining notes are on the crystal's structure and ground state.", "The gap in r²SCAN+U may be too narrow, but a U on Mo or W can also open a gap in a crystal that is really a metal.", "r²SCAN+U can choose the wrong magnetic order, or give one to a crystal that really has none.", "With a U, an order of the d orbitals can distort a crystal far more than it really does."], "caution": "Some of these results are doubtful; see the notes after them.", "values": {"gap_slope_with_pressure_meV_per_GPa": null, "gap_slope_with_log_volume_eV": null, "least_direct_gap_slope_with_log_volume_eV": null, "log_moment_slope_with_log_volume": null, "hydrostatic_bulk_modulus_GPa": null}, "structure": {"cell": {"a": 15.146, "b": 8.654, "c": 8.919, "beta": 124.48}, "sites": [["Na", "4c", 0.2475, 0, 0.2507], ["Mo", "4c", 0.1058, 0.4968, 0.318], ["Mo", "4c", 0.1056, 0.9974, 0.8186], ["P", "2a", 0, 0.2067, 0], ["P", "2b", 0, 0.2889, 0.5], ["P", "4c", 0.1437, 0.8529, 0.4968], ["P", "4c", 0.1454, 0.64, 0.9983], ["O", "4c", 0.0416, 0.9127, 0.3217], ["O", "4c", 0.0475, 0.5766, 0.8246], ["O", "4c", 0.0614, 0.1894, 0.6719], ["O", "4c", 0.0631, 0.305, 0.174], ["O", "4c", 0.0834, 0.1078, 0.0003], ["O", "4c", 0.0828, 0.3891, 0.4982], ["O", "4c", 0.1459, 0.8828, 0.6662], ["O", "4c", 0.1481, 0.5986, 0.1674], ["O", "4c", 0.1523, 0.6756, 0.4867], ["O", "4c", 0.1523, 0.8171, 0.9948], ["O", "4c", 0.2372, 0.9266, 0.5029], ["O", "4c", 0.2436, 0.5718, 0.011]], "relaxed_in": "r²SCAN+U (U = 2.7 eV on Mo)", "starting_structure": "a measured one from the Crystallography Open Database"}, "ground_state": {"method": "r²SCAN+U", "program": "dft", "energy_above_hull_meV_per_atom": 0, "band_gap_eV": 1.54, "magnetic_order": "antiferromagnetic"}, "notes_on_the_results": {"notes": ["Under pressure the cell's shape doesn't follow smoothly, so the numbers that follow may be far off, and don't count as results. With 2% less and more volume (steps of 0.02 in ln V), and the shape and atoms relaxed, in the same magnetic order, the pressure changes by +2.24 and −2.09 GPa, which is a bulk modulus of 108 GPa. Each 1% of volume changes a by 0.16%, b by 0.23% and c by 0.52%, and the angles too. The r²SCAN+U gap changes by +15 meV when squeezed and by −16 meV when stretched, so dE/d ln V is −0.77 eV and dE/dP is 7.2 meV per GPa. The least direct gap changes by +12 meV when squeezed and by −13 meV when stretched, so its dE/d ln V is −0.63 eV and its dE/dP is 5.8 meV per GPa. The integral of the spin density's size, which is 0.23 μB per atom, changes by −0.31% when squeezed and by +0.35% when stretched, so d ln m/d ln V is 0.17.", "Its elastic constants didn't settle whether the structure is mechanically stable, and these results are for it with its symmetry kept.", "The remaining notes are on the crystal's structure and ground state.", "The crystal's relaxation began in space group R-3c with 36 atoms in the primitive cell, and didn't keep that symmetry."]}, "run_times": {"this_property": ["r²SCAN+U relaxation in a fixed cell, 9 runs (72 atoms, 36 k-points, spin-polarised): from 1.8 min (2 steps) to 14 min (14 steps) on 16 vCPUs (AMD EPYC), summing to 47 min.", "r²SCAN+U single point with band energies, 3 runs (72 atoms, 36 k-points, bands at 35 k-points, spin-polarised): 1.7 to 3.3 min each on 16 vCPUs (AMD EPYC), summing to 8.1 min.", "Together these used 15 vCPU-hours."]}}